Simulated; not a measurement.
{"formula": "FeRh6Pd", "space_group": "P4/mmm", "property": "plasma frequency and Fermi velocity", "method": {"name": "r²SCAN", "program": "The DFT code and BoltzTraP2 26.3.1", "known_error": "In our tests on 28 metals, its plasma frequencies missed the measured ones by 13% in the median and were mostly too high, most of all in the magnets Fe and FeSn, at 1.7 and 2.6 times the measured."}, "notes": ["BoltzTraP2 interpolated the bands from 4075 irreducible k-points. The sums over the Fermi surface are at 300 K, without spin–orbit coupling. The plasma frequency is Drude's, unscreened. All electrons are taken to have one mean free path λ, which isn't calculated. Correlations that make electrons heavier are left out.", "These are the figures of the magnetic order that is given, and can change much with that order.", "The remaining notes are on the crystal's structure and ground state.", "r²SCAN puts the magnetic metals Cr, Fe and Co too low in energy beside many of their compounds, so one that has been made can seem unstable, most of all where that element is among its competing phases.", "r²SCAN can give a metal moments that are too large, or that the real one lacks, and can choose the wrong order."], "values": {"plasma_frequency_eV": 4.8, "rms_fermi_velocity_1e5_m_per_s": 3.02, "resistivity_times_mean_free_path_1e-16_ohm_m2": 7.39, "lowest_plasma_frequency_eV": 3.77, "highest_plasma_frequency_eV": 5.23, "resistivity_times_mean_free_path_along_best_axis_1e-16_ohm_m2": 6.42, "resistivity_times_mean_free_path_along_worst_axis_1e-16_ohm_m2": 10.6}, "structure": {"cell": {"a": 3.8, "c": 7.622}, "sites": [["Fe", "1a", 0, 0, 0], ["Rh", "1c", 0.5, 0.5, 0], ["Rh", "1d", 0.5, 0.5, 0.5], ["Rh", "4i", 0, 0.5, 0.2435], ["Pd", "1b", 0, 0, 0.5]], "relaxed_in": "r²SCAN", "starting_structure": "a calculated one from the Alexandria database"}, "ground_state": {"method": "r²SCAN", "program": "dft", "energy_above_hull_meV_per_atom": 63, "magnetic_order": "antiferromagnetic"}, "notes_on_the_results": {"notes": ["The plasma frequency is 5.23 eV in the ab plane and 3.77 along c, with a root mean square of 4.80. On their own k-mesh, these sums have 1.33 states per eV and atom at the Fermi level.", "The resistivity times λ is 6.42 × 10⁻¹⁶ Ω m² in the ab plane and 10.6 along c, with a harmonic mean of 7.39."]}, "run_times": {"this_property": ["r²SCAN single point with band energies, 36 runs (16 atoms, 392 k-points, spin-polarised): from 29 s (bands at 45 k-points) to 88 s (bands at 291 k-points) on 16 vCPUs, summing to 37 min.", "BoltzTraP2, band interpolation and Boltzmann transport, 5 runs (16 atoms): from 9 s (40 bands, 45 irreducible k-points) to 34 s (42 bands, 1,539 irreducible k-points) on 4 vCPUs (Intel Xeon), summing to 79 s.", "BoltzTraP2, band interpolation and Boltzmann transport (16 atoms, 42 bands, 4,075 irreducible k-points): 1.8 min on 32 vCPUs (Intel Xeon).", "Together these used 11 vCPU-hours."]}}